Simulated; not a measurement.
{"formula": "RaBPO5", "space_group": "P3_221", "property": "spin–orbit splittings at the band edges", "method": {"name": "r²SCAN with spin–orbit coupling", "program": "dft", "known_error": "In our tests on 11 semiconductors with no atom heavier than tellurium, r²SCAN's split-off energies were typically 5% under the measured ones (in Carrier and Wei, arXiv:cond-mat/0403409), while its gaps are usually too narrow, and its spin splittings have had only one test against measurement (Sakano et al., arXiv:1205.3005)."}, "notes": ["The bands, and so the gap, were made self-consistent with spin–orbit coupling, with no atom moved.", "The remaining notes are on the crystal's structure and ground state.", "Nearly all the compounds of Ra from which the hull is built are copies of like elements' compounds, so a missing competing phase is likelier than usual.", "The gap in r²SCAN is typically 20 to 30% too narrow, by our tests."], "structure": {"cell": {"a": 7.271, "c": 7.092}, "sites": [["Ra", "3a", 0.3961, 0, "2/3"], ["B", "3a", 0.91, 0, "2/3"], ["P", "3b", 0.3813, 0, "1/6"], ["O", "3b", 0.9609, 0, "1/6"], ["O", "6c", 0.1336, 0.3137, 0.9643], ["O", "6c", 0.1462, 0.5621, 0.7075]], "relaxed_in": "r²SCAN", "starting_structure": "a guess, made by putting other elements into another crystal's structure, with its cell estimated from like compounds, by learned potentials and a fit to DFT's volumes"}, "values": {"r²SCAN_gap_without_the_coupling_eV": 6.02, "r²SCAN_gap_with_the_coupling_eV": 6.03, "valence_top_at": "Γ", "conduction_bottom_at": "Γ", "valence_spin_splitting_meV": 1, "valence_spin_splitting_coefficient_α_eV_Å": "under 0.05", "conduction_spin_splitting_meV": 0, "conduction_spin_splitting_coefficient_α_eV_Å": "under 0.05"}, "ground_state": {"method": "r²SCAN", "program": "dft", "energy_above_hull_meV_per_atom": 0, "magnetic_order": "none"}, "notes_on_the_results": {"notes": ["Without the coupling, neither edge is a threefold level that lies clear of the other bands, so no split-off energy is given.", "Spins at the valence edge: the band's two branches lie within 1 meV of each other. Near Γ they have no splitting that is linear in k, or one with a coefficient under 0.05 eV Å. The fit gives about 0.025, which is too small to be resolved here.", "Spins at the conduction edge: the band's two branches lie within 1 meV of each other. Near Γ they have no splitting that is linear in k, or one with a coefficient under 0.05 eV Å."]}, "run_times": {"this_property": ["r²SCAN+SOC single point with band energies (24 atoms, 48 k-points, with a search for the band edges over many further k-points): 2.5 min on 16 vCPUs (AMD EPYC)."]}}